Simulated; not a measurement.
{"material": "amorphous SiO₂/largely crystalline HfO₂ with an oxide layer of 75% Pb and 25% Th", "family": "dipole layers between amorphous silica and largely crystalline hafnia", "design": {"dopant": "Pb", "codopant": "Th", "share": 25}, "added_cations_1e14_per_cm2": {"Pb": 5.44, "Th": 1.81}, "method": "Learned potentials made this structure. NEP89 quenched the two films, and PET-MAD relaxed them, and then, with every mass set to 25 u, melted the middle of the stack at 5000 K, held it at 3200 K for 4.5 ps, cooled it to 1400 K in 9 ps and then to 100 K, and relaxed it. r²SCAN at 500 eV (PAW, Γ point, dipole correction) then relaxed it for up to 12 steps, towards 0.12 eV/Å. Atoms tagged 0 stayed where the potentials put them, and those tagged 2 moved as one body. The undoped stacks' and crystalline oxides' values were calculated beforehand in the DFT code, with the same PAW files. A threshold shift is the vacuum step of a blank, which is the same stack with a layer of HfO₂, less this stack's.", "check_against_measurements": "This method missed its check: for six elements, differences between mean shifts were 0.32 V off, where 0.25 was allowed and predicting no change gives 0.44. That supports a large change's direction, and not its size. The other quantities are unchecked. No measured shift was compared for Pb. No measured shift was compared for Th.", "limits": "There is no silicon channel, gate metal or fixed charge, and the layer was put at the interface by hand. The potentials have no explicit long-range electrostatics. PET-MAD's energies favour large dipoles more than r²SCAN's do, so it probably exaggerates differences between layers. The slab's free faces can set its gap. The melt's height is fixed by an assumed volume for each oxide, which the added thickness mostly repeats.", "note": "This is one small glass. Its step scatters from glass to glass by 0.6 to 1.2 V, depending on the layer, so only the mean of many is a prediction. A state's shares are as the DFT code divides it among the atoms, and another division would give other shares.", "zero_of_the_shifts": "The blank only adds HfO₂ to HfO₂, which should shift nothing, yet its vacuum step lies 0.26 ± 0.05 V from that of the stack with no layer, for an unknown cause. So the zero of these shifts is unsure by about that much, and those from the blank were mostly more negative than the measured ones.", "threshold_shift_of_all_cells_V": {"mean": -0.705, "standard_error": 0.078, "cells": 128, "mean_from_the_stack_with_no_layer": -0.44}, "r2SCAN": {"vacuum_step_hafnia_less_silica_eV": -0.749, "slab_gap_eV": 3.261, "highest_filled_state_shares": {"O": 0.72, "Si": 0.01, "Hf": 0.03, "Pb": 0.23, "Th": 0.0}, "lowest_empty_state_shares": {"O": 0.35, "Si": 0.02, "Hf": 0.0, "Pb": 0.63, "Th": 0.0}, "threshold_shift_V": -0.481, "largest_force_left_eV_per_angstrom": 0.076, "dopants": {"Pb": {"effective_coordination_number": 3.17, "oxygen_bond_angstrom": 2.341, "share_of_its_oxygens_on_Si": 0.5, "share_of_its_oxygens_on_Hf": 0.56}, "Th": {"effective_coordination_number": 6.49, "oxygen_bond_angstrom": 2.375, "share_of_its_oxygens_on_Si": 0.08, "share_of_its_oxygens_on_Hf": 1.0}}, "Si_O_Si_bridges": 43, "oxygens_on_one_Si": 10, "O_O_bonds": 0}, "structure_from_the_learned_potentials": {"cell_angstrom": [10.5, 10.5, 30.0], "elements": "O Si O O Si Si O O O O O Si O Si O Si O O Si O O O O Si Si O Si O Si O Si O O O Si Si O O Si O O O Si O Si O Si Si Si O O O Si Si O O O Si O O O O O O O Si O O O O O O O O O Hf Hf O O O O O O O O Hf O O O O O O O Hf O O O O O O Hf Hf O O O O Hf O Hf Hf O O O Hf Hf O O O O Hf O O O Hf O Hf O O O Hf Hf Hf O Hf O Hf O Hf Hf Hf Hf O O Hf Pb O O Th O O Pb O Pb Th Pb Pb O O Pb O O O", "tags": "100000110010011000101101101111001010101110010001001100001110001000001010212211122222122112221212211112211111122111121221112122222222221111221111111111111111111111", "positions_angstrom": [[8.348, 9.441, 9.797], [5.124, 1.172, 6.392], [5.323, 3.706, 8.73], [8.865, 1.651, 6.094], [7.66, 2.62, 6.613], [10.136, 1.412, 7.065], [0.461, 3.447, 12.594], [3.958, 0.372, 10.513], [8.237, 4.099, 6.361], [4.528, 6.225, 8.736], [8.382, 3.801, 12.724], [8.641, 9.618, 8.221], [7.549, 8.554, 5.37], [3.998, 2.215, 13.481], [2.787, 2.376, 12.339], [0.167, 6.698, 8.756], [8.772, 8.165, 7.519], [3.753, 8.69, 9.197], [2.924, 10.016, 9.593], [9.89, 0.076, 7.943], [9.908, 5.958, 12.421], [5.098, 1.191, 12.789], [0.75, 8.021, 7.959], [9.691, 7.405, 11.694], [1.248, 9.68, 12.187], [2.434, 0.303, 8.255], [7.233, 8.722, 10.723], [8.095, 7.784, 11.734], [1.254, 2.166, 11.915], [3.347, 4.382, 10.141], [5.025, 7.752, 8.78], [9.002, 6.321, 5.551], [6.148, 1.758, 10.464], [10.246, 2.674, 8.093], [9.713, 4.386, 12.015], [6.013, 2.256, 8.926], [0.649, 0.74, 12.459], [3.163, 4.462, 7.332], [10.115, 2.704, 9.729], [3.422, 1.583, 14.83], [6.349, 9.862, 11.487], [3.552, 1.296, 6.011], [1.809, 5.321, 7.03], [2.358, 9.385, 13.287], [9.44, 5.14, 6.579], [1.423, 5.681, 8.583], [2.34, 0.419, 6.645], [6.121, 3.306, 17.257], [8.935, 7.883, 5.911], [7.305, 10.165, 7.497], [1.713, 9.646, 10.616], [8.467, 6.327, 15.639], [4.047, 4.688, 8.724], [1.264, 8.144, 6.41], [5.156, 1.198, 8.029], [0.493, 4.634, 6.31], [6.201, 7.831, 9.885], [5.317, 0.621, 11.304], [1.101, 2.291, 10.315], [9.471, 5.82, 8.057], [0.996, 1.225, 6.24], [10.416, 8.448, 5.507], [7.283, 3.279, 16.156], [2.024, 6.709, 6.164], [6.22, 2.295, 5.901], [6.49, 9.203, 6.449], [7.465, 2.416, 8.218], [5.609, 8.139, 7.304], [10.242, 7.192, 10.201], [2.268, 9.375, 6.123], [9.072, 1.697, 10.412], [5.518, 10.246, 5.714], [4.481, 5.041, 24.58], [1.665, 5.302, 16.599], [6.966, 10.29, 22.813], [8.441, 3.29, 24.2], [7.67, 6.774, 20.387], [6.207, 1.628, 21.025], [0.228, 8.129, 17.148], [1.716, 3.287, 22.814], [4.484, 8.539, 24.577], [6.963, 3.291, 22.817], [9.688, 3.298, 22.612], [4.484, 1.54, 24.577], [1.07, 6.843, 19.144], [5.851, 5.041, 23.107], [4.441, 10.292, 22.62], [1.06, 4.998, 21.062], [6.555, 3.42, 18.91], [1.716, 6.786, 22.816], [2.041, 1.535, 24.627], [9.736, 1.542, 24.566], [5.466, 1.811, 17.313], [0.602, 5.037, 23.099], [8.786, 7.2, 18.636], [7.295, 8.541, 24.628], [2.041, 5.034, 24.629], [6.307, 8.595, 20.855], [9.385, 2.038, 17.611], [1.052, 3.084, 18.919], [2.234, 3.314, 20.594], [0.606, 8.536, 23.097], [4.437, 6.792, 22.622], [8.788, 8.494, 20.754], [3.38, 1.539, 20.838], [8.848, 9.765, 15.786], [4.909, 1.54, 19.424], [3.453, 8.445, 20.45], [4.917, 5.048, 19.302], [0.606, 1.536, 23.096], [7.296, 1.539, 24.627], [9.015, 10.144, 18.844], [0.901, 1.575, 21.018], [7.656, 10.204, 20.608], [10.307, 8.51, 19.336], [2.041, 8.538, 24.628], [6.226, 4.99, 21.0], [6.965, 6.79, 22.817], [1.718, 10.287, 22.811], [8.659, 7.927, 16.666], [3.783, 10.482, 18.929], [8.694, 1.668, 20.406], [9.734, 5.042, 24.573], [7.649, 3.366, 20.755], [9.736, 8.538, 24.568], [8.442, 6.788, 24.201], [4.436, 3.295, 22.622], [9.689, 6.791, 22.612], [7.294, 5.04, 24.63], [3.186, 3.286, 24.206], [8.442, 10.288, 24.198], [5.853, 1.539, 23.106], [9.692, 10.29, 22.612], [3.188, 10.286, 24.203], [0.996, 8.541, 21.04], [1.99, 7.064, 17.332], [8.686, 4.943, 20.188], [2.369, 6.695, 20.686], [3.188, 6.786, 24.206], [5.854, 8.54, 23.105], [2.476, 10.214, 20.595], [3.512, 5.031, 20.76], [6.452, 0.081, 19.024], [10.352, 1.371, 19.235], [7.081, 4.986, 14.544], [4.554, 3.728, 13.542], [5.06, 4.527, 17.142], [7.756, 0.591, 17.015], [1.08, 10.226, 19.09], [9.789, 4.196, 10.388], [8.307, 1.504, 12.384], [3.783, 3.256, 19.051], [3.184, 4.991, 12.162], [5.01, 8.554, 18.54], [2.866, 3.374, 16.784], [2.229, 10.157, 15.385], [6.225, 6.602, 19.001], [10.492, 8.637, 12.359], [9.977, 4.657, 18.018], [3.56, 6.498, 18.681], [6.834, 8.771, 17.11], [3.349, 8.426, 16.741]]}, "structure_after_r2SCAN": {"cell_angstrom": [10.5, 10.5, 30.0], "elements": "O Si O O Si Si O O O O O Si O Si O Si O O Si O O O O Si Si O Si O Si O Si O O O Si Si O O Si O O O Si O Si O Si Si Si O O O Si Si O O O Si O O O O O O O Si O O O O O O O O O Hf Hf O O O O O O O O Hf O O O O O O O Hf O O O O O O Hf Hf O O O O Hf O Hf Hf O O O Hf Hf O O O O Hf O O O Hf O Hf O O O Hf Hf Hf O Hf O Hf O Hf Hf Hf Hf O O Hf Pb O O Th O O Pb O Pb Th Pb Pb O O Pb O O O", "tags": "100000110010011000101101101111001010101110010001001100001110001000001010212211122222122112221212211112211111122111121221112122222222221111221111111111111111111111", "positions_angstrom": [[8.356, 9.445, 9.798], [5.124, 1.172, 6.392], [5.323, 3.706, 8.73], [8.865, 1.651, 6.094], [7.66, 2.62, 6.613], [10.136, 1.412, 7.065], [0.675, 3.555, 12.518], [4.025, 0.348, 10.513], [8.237, 4.099, 6.361], [4.528, 6.225, 8.736], [8.559, 3.82, 12.69], [8.641, 9.618, 8.221], [7.549, 8.554, 5.37], [4.054, 2.261, 13.385], [2.892, 2.271, 12.209], [0.167, 6.698, 8.756], [8.772, 8.165, 7.519], [3.753, 8.69, 9.197], [2.95, 10.033, 9.599], [9.89, 0.076, 7.943], [10.012, 6.005, 12.388], [5.223, 1.271, 12.77], [0.75, 8.021, 7.959], [9.716, 7.444, 11.682], [1.228, 9.763, 12.174], [2.434, 0.303, 8.255], [7.248, 8.72, 10.725], [8.102, 7.756, 11.72], [1.348, 2.197, 11.843], [3.335, 4.382, 10.134], [5.025, 7.752, 8.78], [9.002, 6.321, 5.551], [6.194, 1.751, 10.443], [10.246, 2.674, 8.093], [9.864, 4.432, 11.976], [6.013, 2.256, 8.926], [0.621, 0.832, 12.411], [3.163, 4.462, 7.332], [10.159, 2.719, 9.718], [3.5, 1.677, 14.746], [6.393, 9.861, 11.51], [3.552, 1.296, 6.011], [1.809, 5.321, 7.03], [2.313, 9.498, 13.29], [9.44, 5.14, 6.579], [1.423, 5.681, 8.583], [2.34, 0.419, 6.645], [6.344, 3.733, 16.684], [8.935, 7.883, 5.911], [7.305, 10.165, 7.497], [1.729, 9.705, 10.614], [8.544, 6.751, 15.001], [4.047, 4.688, 8.724], [1.264, 8.144, 6.41], [5.156, 1.198, 8.029], [0.493, 4.634, 6.31], [6.202, 7.844, 9.885], [5.378, 0.628, 11.304], [1.151, 2.288, 10.252], [9.471, 5.82, 8.057], [0.996, 1.225, 6.24], [10.416, 8.448, 5.507], [7.534, 3.756, 15.614], [2.024, 6.709, 6.164], [6.22, 2.295, 5.901], [6.49, 9.203, 6.449], [7.465, 2.416, 8.218], [5.609, 8.139, 7.304], [10.238, 7.226, 10.181], [2.268, 9.375, 6.123], [9.104, 1.739, 10.407], [5.518, 10.246, 5.714], [4.716, 5.443, 23.954], [1.905, 5.724, 15.814], [7.2, 10.692, 22.186], [8.675, 3.692, 23.573], [7.883, 7.168, 19.733], [6.426, 2.048, 20.404], [0.424, 8.514, 16.512], [1.95, 3.689, 22.187], [4.718, 8.941, 23.95], [7.197, 3.693, 22.19], [9.922, 3.701, 21.986], [4.718, 1.942, 23.95], [1.244, 7.217, 18.519], [6.085, 5.443, 22.48], [4.675, 10.694, 21.993], [1.276, 5.393, 20.433], [6.755, 3.817, 18.323], [1.95, 7.189, 22.189], [2.276, 1.937, 24.0], [9.97, 1.944, 23.939], [5.706, 2.235, 16.697], [0.836, 5.439, 22.472], [8.965, 7.621, 17.985], [7.53, 8.943, 24.001], [2.275, 5.437, 24.002], [6.532, 8.995, 20.228], [9.542, 2.494, 17.056], [1.254, 3.477, 18.299], [2.451, 3.723, 19.973], [0.84, 8.938, 22.47], [4.671, 7.194, 21.995], [9.015, 8.881, 20.127], [3.603, 1.941, 20.235], [9.058, 10.192, 15.152], [5.119, 1.95, 18.822], [3.658, 8.846, 19.814], [5.127, 5.459, 18.707], [0.84, 1.938, 22.469], [7.53, 1.941, 24.0], [9.225, 10.557, 18.222], [1.127, 1.956, 20.389], [7.874, 10.586, 19.996], [10.515, 8.901, 18.694], [2.276, 8.94, 24.001], [6.472, 5.405, 20.381], [7.199, 7.192, 22.191], [1.952, 10.69, 22.184], [8.833, 8.336, 16.026], [3.989, 10.897, 18.317], [8.915, 2.056, 19.819], [9.968, 5.444, 23.946], [7.876, 3.757, 20.15], [9.97, 8.941, 23.941], [8.676, 7.19, 23.574], [4.67, 3.697, 21.995], [9.923, 7.193, 21.985], [7.528, 5.442, 24.004], [3.421, 3.688, 23.579], [8.676, 10.69, 23.571], [6.087, 1.941, 22.479], [9.926, 10.693, 21.985], [3.422, 10.688, 23.577], [1.206, 8.946, 20.403], [2.164, 7.392, 16.715], [8.892, 5.311, 19.471], [2.561, 7.092, 20.055], [3.422, 7.188, 23.579], [6.088, 8.942, 22.478], [2.682, 10.623, 19.967], [3.731, 5.444, 20.164], [6.65, 0.484, 18.418], [10.562, 1.77, 18.634], [7.168, 5.354, 14.024], [4.487, 3.82, 13.454], [5.293, 4.955, 16.552], [7.924, 0.974, 16.435], [1.288, 10.623, 18.445], [9.894, 4.229, 10.354], [8.434, 1.508, 12.407], [3.998, 3.665, 18.458], [3.155, 5.109, 12.121], [5.178, 8.959, 17.93], [3.081, 3.788, 16.171], [2.051, 10.475, 15.322], [6.408, 7.024, 18.384], [10.468, 8.718, 12.31], [10.067, 4.918, 17.322], [3.748, 6.874, 18.055], [7.039, 9.217, 16.495], [3.454, 8.856, 16.233]]}, "run_times": ["melt and quench of 2 cells with the learned potential PET-MAD, 64 runs (162 atoms): 2,107 to 6,017 s each on 4 vCPUs (AMD EPYC, Intel Xeon).", "r²SCAN relaxation, 128 runs (162 atoms): 150 to 1,161 s each on 16 vCPUs (AMD EPYC, Intel Xeon).", "HSE06 single point, 4 runs (162 atoms): 513 to 1,019 s each on 16 vCPUs (AMD EPYC, Intel Xeon)."]}